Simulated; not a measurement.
{"material": "amorphous Hf₀.₉Ca₀.₁O₁.₉ on 4H-SiC", "family": "amorphous insulators on GaN and silicon carbide", "design": {"channel": "4H-SiC", "host": "Hf", "guest": "Ca", "share": 0.1, "nitrogen": 0}, "what": "one periodic stack of amorphous Hf₀.₉Ca₀.₁O₁.₉ and 4H-SiC(0001), with two interfaces", "formula": "Ca3Hf29C120H24O73Si120", "method": "Quenched from the melt with the learned potential PET-MAD, and partly relaxed in r²SCAN with the channel's inner planes held. The barriers use this stack's line-up, HSE06 edges for the channel, and dielectric-dependent PBE0 edges for the vibrating glass. The channel is two mirrored halves, whose backs are capped with hydrogen and face each other across a gap.", "check_against_measurements": {"summary": "Barriers for holes were compared with 18 photoemission values from three groups, mostly of simple oxides on GaN. A change of insulator within one group's values was 0.63 eV off, against 1.03 eV for predicting no change, but among the metal oxides alone it was hardly better than predicting no change. Barriers for electrons failed the same check (1.6 eV off, no better than no change), and oxynitrides, the interface's own dipole and the other properties are unchecked.", "properties": {"barrier for holes": {"bar": "missed, with an error in a change of 0.63 eV, where 0.5 was allowed and predicting no change gives 1.03", "least_change_taken_as_resolved": "0.65 eV"}}, "failed": {"barrier for electrons": "an error in a change of 1.63 eV, against a bar of 0.50 and 1.60 for predicting no change"}}, "known_limit": "Against 12 measured cases on GaN and SiC, ten of this method's conduction edges were within about 0.8 eV, as often high as low. MgO's was about 3 eV too low, and that of an oxide of Al and Ti 1.5 eV too high. So a change in the barrier for electrons between insulators was no better than predicting none.", "caveats": ["By our own rule, a cell is partly crystallised if its cations' strongest Bragg peak is over half a perfect crystal's. Glassy ones have 0.15 to 0.4 of it, and some lie between.", "The hybrid's gaps of these glasses can miss those of real films by about 2 eV either way. Silica's is 9.9 eV against a measured 8.9 (Afanas'ev and Stesmans, 2000), and MgO's barriers on GaN are 2.3 eV for holes and 0.1 for electrons, against a measured 1.2 and 2.8 (Supardan and colleagues, 2019)."], "against_photoemission": "This very pair wasn't compared. In the check's HfO₂ on 4H-SiC, the insulator's conduction edge over the channel's valence edge is 0.23 eV above one group's measured value, and the barrier for holes is 0.57 eV above one group's measured value. This design may miss by another amount.", "quench_ps": 13.8, "partly_crystallised": false, "strongest_bragg_peak_of_the_cations": 0.315, "barriers_ev": {"electrons": 1.405, "holes": 1.694}, "r2scan_gap_at_one_k_point_ev": 3.053, "largest_force_left_ev_angstrom": 0.596, "structure_from_learned_potential": {"lattice_angstrom": [[9.228, 5.328, 0.0], [-9.228, 5.328, 0.0], [0.0, 0.0, 43.896]], "sites_fractional": [["Si", 0.995, 0.4982, 0.6246], ["Si", 0.1694, 0.8367, 0.6246], ["Si", 0.9983, 0.0005, 0.6251], ["Si", 0.1639, 0.3301, 0.6249], ["Si", 0.3302, 0.6636, 0.6233], ["Si", 0.3301, 0.1676, 0.623], ["Si", 0.4964, 0.4972, 0.6228], ["Si", 0.6638, 0.8308, 0.6223], ["Si", 0.4969, 0.0007, 0.6222], ["Si", 0.6647, 0.3321, 0.6239], ["Si", 0.8254, 0.6635, 0.6257], ["Si", 0.8296, 0.1597, 0.6253], ["C", 0.1631, 0.666, 0.6103], ["C", 0.3314, 0.0015, 0.6092], ["C", 0.1636, 0.1654, 0.6096], ["C", 0.3296, 0.4967, 0.6097], ["C", 0.4972, 0.8326, 0.6095], ["C", 0.4982, 0.332, 0.6095], ["C", 0.663, 0.6644, 0.6094], ["C", 0.8316, 0.9973, 0.6096], ["C", 0.6667, 0.1657, 0.61], ["C", 0.8309, 0.5006, 0.6102], ["C", 0.9975, 0.8313, 0.6122], ["C", 0.9961, 0.3305, 0.6117], ["Si", 0.1656, 0.6665, 0.5671], ["Si", 0.3327, 0.0002, 0.5664], ["Si", 0.166, 0.1665, 0.5668], ["Si", 0.3324, 0.4991, 0.5668], ["Si", 0.4995, 0.8332, 0.5665], ["Si", 0.4997, 0.3331, 0.5666], ["Si", 0.6663, 0.6662, 0.5666], ["Si", 0.8333, 0.9999, 0.5668], ["Si", 0.6673, 0.1667, 0.5669], ["Si", 0.8332, 0.5005, 0.5671], ["Si", 0.9993, 0.8326, 0.5678], ["Si", 0.9991, 0.3326, 0.5676], ["C", 0.1667, 0.5, 0.5527], ["C", 0.3333, 0.8333, 0.5527], ["C", 0.1667, 1.0, 0.5527], ["C", 0.3333, 0.3333, 0.5527], ["C", 0.5, 0.6667, 0.5527], ["C", 0.5, 0.1667, 0.5527], ["C", 0.6667, 0.5, 0.5527], ["C", 0.8333, 0.8333, 0.5527], ["C", 0.6667, 1.0, 0.5527], ["C", 0.8333, 0.3333, 0.5527], ["C", 0.0, 0.6667, 0.5527], ["C", 0.0, 0.1667, 0.5527], ["Si", 0.1667, 0.5, 0.5096], ["Si", 0.3333, 0.8333, 0.5096], ["Si", 0.1667, 1.0, 0.5096], ["Si", 0.3333, 0.3333, 0.5096], ["Si", 0.5, 0.6667, 0.5096], ["Si", 0.5, 0.1667, 0.5096], ["Si", 0.6667, 0.5, 0.5096], ["Si", 0.8333, 0.8333, 0.5096], ["Si", 0.6667, 1.0, 0.5096], ["Si", 0.8333, 0.3333, 0.5096], ["Si", 0.0, 0.6667, 0.5096], ["Si", 0.0, 0.1667, 0.5096], ["C", 0.1667, 0.6667, 0.4952], ["C", 0.3333, 0.0, 0.4952], ["C", 0.1667, 0.1667, 0.4952], ["C", 0.3333, 0.5, 0.4952], ["C", 0.5, 0.8333, 0.4952], ["C", 0.5, 0.3333, 0.4952], ["C", 0.6667, 0.6667, 0.4952], ["C", 0.8333, 0.0, 0.4952], ["C", 0.6667, 0.1667, 0.4952], ["C", 0.8333, 0.5, 0.4952], ["C", 0.0, 0.8333, 0.4952], ["C", 0.0, 0.3333, 0.4952], ["Si", 0.1667, 0.6667, 0.4522], ["Si", 0.3333, 0.0, 0.4522], ["Si", 0.1667, 0.1667, 0.4522], ["Si", 0.3333, 0.5, 0.4522], ["Si", 0.5, 0.8333, 0.4522], ["Si", 0.5, 0.3333, 0.4522], ["Si", 0.6667, 0.6667, 0.4522], ["Si", 0.8333, 0.0, 0.4522], ["Si", 0.6667, 0.1667, 0.4522], ["Si", 0.8333, 0.5, 0.4522], ["Si", 0.0, 0.8333, 0.4522], ["Si", 0.0, 0.3333, 0.4522], ["C", 1.0, 0.5, 0.438], ["C", 0.1667, 0.8333, 0.438], ["C", 0.0, 0.0, 0.438], ["C", 0.1667, 0.3333, 0.438], ["C", 0.3333, 0.6667, 0.438], ["C", 0.3333, 0.1667, 0.438], ["C", 0.5, 0.5, 0.438], ["C", 0.6667, 0.8333, 0.438], ["C", 0.5, 1.0, 0.438], ["C", 0.6667, 0.3333, 0.438], ["C", 0.8333, 0.6667, 0.438], ["C", 0.8333, 0.1667, 0.438], ["Si", 1.0, 0.5, 0.3949], ["Si", 0.1667, 0.8333, 0.3949], ["Si", 0.0, 0.0, 0.3949], ["Si", 0.1667, 0.3333, 0.3949], ["Si", 0.3333, 0.6667, 0.3949], ["Si", 0.3333, 0.1667, 0.3949], ["Si", 0.5, 0.5, 0.3949], ["Si", 0.6667, 0.8333, 0.3949], ["Si", 0.5, 1.0, 0.3949], ["Si", 0.6667, 0.3333, 0.3949], ["Si", 0.8333, 0.6667, 0.3949], ["Si", 0.8333, 0.1667, 0.3949], ["C", 0.1667, 0.6667, 0.3805], ["C", 0.3333, 0.0, 0.3805], ["C", 0.1667, 0.1667, 0.3805], ["C", 0.3333, 0.5, 0.3805], ["C", 0.5, 0.8333, 0.3805], ["C", 0.5, 0.3333, 0.3805], ["C", 0.6667, 0.6667, 0.3805], ["C", 0.8333, 0.0, 0.3805], ["C", 0.6667, 0.1667, 0.3805], ["C", 0.8333, 0.5, 0.3805], ["C", 0.0, 0.8333, 0.3805], ["C", 0.0, 0.3333, 0.3805], ["H", 0.1667, 0.6667, 0.3561], ["H", 0.3333, 0.0, 0.3561], ["H", 0.1667, 0.1667, 0.3561], ["H", 0.3333, 0.5, 0.3561], ["H", 0.5, 0.8333, 0.3561], ["H", 0.5, 0.3333, 0.3561], ["H", 0.6667, 0.6667, 0.3561], ["H", 0.8333, 0.0, 0.3561], ["H", 0.6667, 0.1667, 0.3561], ["H", 0.8333, 0.5, 0.3561], ["H", 0.0, 0.8333, 0.3561], ["H", 0.0, 0.3333, 0.3561], ["Si", 0.0028, 0.5015, 0.9997], ["Si", 0.1717, 0.8372, 0.0007], ["Si", 0.0048, 0.0065, 0.001], ["Si", 0.1708, 0.3388, 0.0013], ["Si", 0.3398, 0.6719, 0.9995], ["Si", 0.3364, 0.1695, 0.9986], ["Si", 0.5022, 0.5017, 0.0006], ["Si", 0.6709, 0.8378, 0.0001], ["Si", 0.5024, 0.0065, 0.9974], ["Si", 0.6729, 0.3412, 0.998], ["Si", 0.8412, 0.6753, 0.0006], ["Si", 0.8371, 0.1708, 0.9994], ["C", 0.1702, 0.6688, 0.0136], ["C", 0.3365, 0.0042, 0.0136], ["C", 0.1723, 0.1724, 0.0143], ["C", 0.3376, 0.5052, 0.0146], ["C", 0.5035, 0.8398, 0.0133], ["C", 0.5033, 0.3351, 0.0134], ["C", 0.6702, 0.669, 0.0141], ["C", 0.8365, 0.0042, 0.0143], ["C", 0.6693, 0.1715, 0.0125], ["C", 0.8382, 0.5053, 0.0137], ["C", 0.0059, 0.8391, 0.015], ["C", 0.0029, 0.3369, 0.0146], ["Si", 0.1672, 0.6668, 0.0571], ["Si", 0.3341, 0.001, 0.057], ["Si", 0.168, 0.1676, 0.0574], ["Si", 0.3341, 0.5011, 0.0576], ["Si", 0.5004, 0.8349, 0.0568], ["Si", 0.5005, 0.3332, 0.0569], ["Si", 0.6672, 0.6668, 0.0573], ["Si", 0.8336, 0.0008, 0.0573], ["Si", 0.6667, 0.1673, 0.0564], ["Si", 0.8339, 0.5005, 0.0571], ["Si", 0.001, 0.8342, 0.0577], ["Si", 0.0002, 0.3339, 0.0575], ["C", 0.1667, 0.5, 0.0716], ["C", 0.3333, 0.8333, 0.0716], ["C", 0.1667, 1.0, 0.0716], ["C", 0.3333, 0.3333, 0.0716], ["C", 0.5, 0.6667, 0.0716], ["C", 0.5, 0.1667, 0.0716], ["C", 0.6667, 0.5, 0.0716], ["C", 0.8333, 0.8333, 0.0716], ["C", 0.6667, 1.0, 0.0716], ["C", 0.8333, 0.3333, 0.0716], ["C", 0.0, 0.6667, 0.0716], ["C", 0.0, 0.1667, 0.0716], ["Si", 0.1667, 0.5, 0.1147], ["Si", 0.3333, 0.8333, 0.1147], ["Si", 0.1667, 1.0, 0.1147], ["Si", 0.3333, 0.3333, 0.1147], ["Si", 0.5, 0.6667, 0.1147], ["Si", 0.5, 0.1667, 0.1147], ["Si", 0.6667, 0.5, 0.1147], ["Si", 0.8333, 0.8333, 0.1147], ["Si", 0.6667, 1.0, 0.1147], ["Si", 0.8333, 0.3333, 0.1147], ["Si", 0.0, 0.6667, 0.1147], ["Si", 0.0, 0.1667, 0.1147], ["C", 0.1667, 0.6667, 0.1291], ["C", 0.3333, 0.0, 0.1291], ["C", 0.1667, 0.1667, 0.1291], ["C", 0.3333, 0.5, 0.1291], ["C", 0.5, 0.8333, 0.1291], ["C", 0.5, 0.3333, 0.1291], ["C", 0.6667, 0.6667, 0.1291], ["C", 0.8333, 0.0, 0.1291], ["C", 0.6667, 0.1667, 0.1291], ["C", 0.8333, 0.5, 0.1291], ["C", 0.0, 0.8333, 0.1291], ["C", 0.0, 0.3333, 0.1291], ["Si", 0.1667, 0.6667, 0.1721], ["Si", 0.3333, 0.0, 0.1721], ["Si", 0.1667, 0.1667, 0.1721], ["Si", 0.3333, 0.5, 0.1721], ["Si", 0.5, 0.8333, 0.1721], ["Si", 0.5, 0.3333, 0.1721], ["Si", 0.6667, 0.6667, 0.1721], ["Si", 0.8333, 0.0, 0.1721], ["Si", 0.6667, 0.1667, 0.1721], ["Si", 0.8333, 0.5, 0.1721], ["Si", 0.0, 0.8333, 0.1721], ["Si", 0.0, 0.3333, 0.1721], ["C", 1.0, 0.5, 0.1863], ["C", 0.1667, 0.8333, 0.1863], ["C", 0.0, 0.0, 0.1863], ["C", 0.1667, 0.3333, 0.1863], ["C", 0.3333, 0.6667, 0.1863], ["C", 0.3333, 0.1667, 0.1863], ["C", 0.5, 0.5, 0.1863], ["C", 0.6667, 0.8333, 0.1863], ["C", 0.5, 1.0, 0.1863], ["C", 0.6667, 0.3333, 0.1863], ["C", 0.8333, 0.6667, 0.1863], ["C", 0.8333, 0.1667, 0.1863], ["Si", 1.0, 0.5, 0.2294], ["Si", 0.1667, 0.8333, 0.2294], ["Si", 0.0, 0.0, 0.2294], ["Si", 0.1667, 0.3333, 0.2294], ["Si", 0.3333, 0.6667, 0.2294], ["Si", 0.3333, 0.1667, 0.2294], ["Si", 0.5, 0.5, 0.2294], ["Si", 0.6667, 0.8333, 0.2294], ["Si", 0.5, 1.0, 0.2294], ["Si", 0.6667, 0.3333, 0.2294], ["Si", 0.8333, 0.6667, 0.2294], ["Si", 0.8333, 0.1667, 0.2294], ["C", 0.1667, 0.6667, 0.2438], ["C", 0.3333, 0.0, 0.2438], ["C", 0.1667, 0.1667, 0.2438], ["C", 0.3333, 0.5, 0.2438], ["C", 0.5, 0.8333, 0.2438], ["C", 0.5, 0.3333, 0.2438], ["C", 0.6667, 0.6667, 0.2438], ["C", 0.8333, 0.0, 0.2438], ["C", 0.6667, 0.1667, 0.2438], ["C", 0.8333, 0.5, 0.2438], ["C", 0.0, 0.8333, 0.2438], ["C", 0.0, 0.3333, 0.2438], ["H", 0.1667, 0.6667, 0.2682], ["H", 0.3333, 0.0, 0.2682], ["H", 0.1667, 0.1667, 0.2682], ["H", 0.3333, 0.5, 0.2682], ["H", 0.5, 0.8333, 0.2682], ["H", 0.5, 0.3333, 0.2682], ["H", 0.6667, 0.6667, 0.2682], ["H", 0.8333, 0.0, 0.2682], ["H", 0.6667, 0.1667, 0.2682], ["H", 0.8333, 0.5, 0.2682], ["H", 0.0, 0.8333, 0.2682], ["H", 0.0, 0.3333, 0.2682], ["O", 0.4717, 0.6303, 0.8421], ["O", 0.971, 0.725, 0.8524], ["O", 0.8189, 0.1317, 0.663], ["O", 0.3824, 0.5243, 0.9104], ["O", 0.5158, 0.0243, 0.7166], ["O", 0.6674, 0.5226, 0.8395], ["O", 0.3381, 0.1725, 0.9605], ["O", 0.4226, 0.5245, 0.7134], ["O", 0.7883, 0.0803, 0.7201], ["O", 0.32, 0.8282, 0.9033], ["O", 0.684, 0.6057, 0.9128], ["Hf", 0.5925, 0.3522, 0.7525], ["O", 0.6927, 0.5529, 0.7188], ["O", 0.1319, 0.2343, 0.9119], ["O", 0.3294, 0.1733, 0.6608], ["Hf", 0.6253, 0.0212, 0.7572], ["Hf", 0.333, 0.3434, 0.9315], ["O", 0.826, 0.8084, 0.8115], ["Hf", 0.5608, 0.6801, 0.9318], ["O", 0.8788, 0.1956, 0.896], ["O", 0.2042, 0.9868, 0.9055], ["Hf", 0.8663, 0.6427, 0.8112], ["O", 0.9655, 0.5148, 0.8146], ["O", 0.7306, 0.3326, 0.7229], ["Hf", 0.325, 0.3385, 0.6918], ["Hf", 0.4233, 0.752, 0.8681], ["O", 0.0062, 0.4974, 0.9613], ["Hf", 0.5884, 0.3324, 0.8684], ["O", 0.4102, 0.2902, 0.8436], ["Hf", 0.2615, 0.1512, 0.8135], ["Hf", 0.4201, 0.6638, 0.7488], ["O", 0.9157, 0.8998, 0.902], ["Hf", 0.8035, 0.4772, 0.6923], ["O", 0.7554, 0.0275, 0.7881], ["O", 0.6695, 0.336, 0.6606], ["Hf", 0.0051, 0.3098, 0.9332], ["O", 0.014, 0.0072, 0.9642], ["Hf", 0.7028, 0.1036, 0.8621], ["Hf", 0.7992, 0.5237, 0.9301], ["O", 0.4293, 0.2491, 0.7145], ["Hf", 0.4711, 0.4823, 0.8152], ["O", 0.9912, 0.505, 0.6628], ["O", 0.4889, 0.496, 0.963], ["Ca", 0.9926, 0.4742, 0.8638], ["O", 0.4907, 0.4936, 0.6607], ["Hf", 0.8214, 0.3137, 0.7998], ["Hf", 0.9017, 0.0178, 0.8128], ["Hf", 0.1747, 0.6763, 0.6861], ["O", 0.0848, 0.0885, 0.8444], ["O", 0.853, 0.1847, 0.9626], ["Hf", 0.6357, 0.9768, 0.688], ["O", 0.5617, 0.1308, 0.8912], ["O", 0.2183, 0.6967, 0.8508], ["O", 0.8029, 0.9781, 0.8557], ["O", 0.495, 0.0066, 0.6599], ["O", 0.9934, 0.6489, 0.711], ["O", 0.4908, 0.0168, 0.9602], ["Hf", 0.9871, 0.0873, 0.8823], ["O", 0.1679, 0.3209, 0.6623], ["O", 0.0252, 0.7567, 0.7784], ["O", 0.0815, 0.103, 0.784], ["O", 0.8914, 0.2275, 0.8333], ["O", 0.9994, 0.0129, 0.6619], ["Hf", 0.6217, 0.6553, 0.6924], ["O", 0.4532, 0.8413, 0.7718], ["Hf", 0.3721, 0.057, 0.6942], ["O", 0.7942, 0.6492, 0.663], ["O", 0.2921, 0.7083, 0.7199], ["O", 0.1077, 0.4954, 0.9085], ["O", 0.1736, 0.8337, 0.9625], ["Ca", 0.2119, 0.7155, 0.797], ["O", 0.9548, 0.2978, 0.7705], ["O", 0.7849, 0.4241, 0.8914], ["O", 0.3412, 0.673, 0.9616], ["Hf", 0.0191, 0.8156, 0.7362], ["Hf", 0.1871, 0.6732, 0.9336], ["O", 0.5261, 0.9307, 0.8465], ["O", 0.1995, 0.8529, 0.6624], ["O", 0.6703, 0.2513, 0.838], ["O", 0.1742, 0.3436, 0.9635], ["O", 0.2114, 0.9476, 0.7218], ["Hf", 0.0264, 0.874, 0.9351], ["O", 0.6274, 0.1931, 0.7734], ["O", 0.8618, 0.6933, 0.963], ["O", 0.2513, 0.3543, 0.8091], ["Hf", 0.966, 0.0959, 0.6997], ["O", 0.4531, 0.2795, 0.9079], ["O", 0.7436, 0.4703, 0.7829], ["Hf", 0.1429, 0.3193, 0.7691], ["O", 0.6871, 0.366, 0.9609], ["O", 0.3224, 0.6592, 0.6601], ["Ca", 0.7356, 0.7398, 0.8665], ["O", 0.5884, 0.8078, 0.8973], ["O", 0.9172, 0.9129, 0.72], ["Hf", 0.1709, 0.8489, 0.8657], ["O", 0.6575, 0.8252, 0.6602], ["O", 0.0101, 0.6867, 0.9154], ["O", 0.5941, 0.8038, 0.7169], ["O", 0.6675, 0.8287, 0.9635], ["O", 0.5177, 0.5752, 0.7746], ["O", 0.2314, 0.5354, 0.7685], ["Hf", 0.4133, 0.073, 0.9242], ["O", 0.4161, 0.2705, 0.7811], ["O", 0.1473, 0.249, 0.7219], ["O", 0.2519, 0.9653, 0.8287]]}, "structure_after_r2scan": {"lattice_angstrom": [[9.228, 5.328, 0.0], [-9.228, 5.328, 0.0], [0.0, 0.0, 43.896]], "sites_fractional": [["Si", 0.9985, 0.5035, 0.6255], ["Si", 0.1717, 0.8394, 0.6247], ["Si", 0.9998, 0.0019, 0.6254], ["Si", 0.1672, 0.332, 0.6259], ["Si", 0.33, 0.6667, 0.6248], ["Si", 0.3327, 0.1687, 0.6232], ["Si", 0.499, 0.4997, 0.6229], ["Si", 0.6651, 0.8332, 0.6228], ["Si", 0.4998, 0.0025, 0.6226], ["Si", 0.6679, 0.3352, 0.625], ["Si", 0.8277, 0.6664, 0.6258], ["Si", 0.8315, 0.163, 0.6255], ["C", 0.1649, 0.6686, 0.6103], ["C", 0.3344, 0.0034, 0.6093], ["C", 0.1656, 0.1669, 0.61], ["C", 0.3314, 0.4999, 0.6104], ["C", 0.4982, 0.8339, 0.61], ["C", 0.5005, 0.3338, 0.6098], ["C", 0.6648, 0.6672, 0.6095], ["C", 0.8331, 0.9994, 0.6099], ["C", 0.6682, 0.1682, 0.6103], ["C", 0.8331, 0.5025, 0.6105], ["C", 0.9996, 0.8337, 0.6122], ["C", 0.9993, 0.334, 0.6126], ["Si", 0.1658, 0.6669, 0.5672], ["Si", 0.3333, 0.0006, 0.5666], ["Si", 0.1663, 0.1667, 0.5671], ["Si", 0.3325, 0.4996, 0.5672], ["Si", 0.4994, 0.8331, 0.5669], ["Si", 0.5002, 0.3333, 0.5669], ["Si", 0.6665, 0.6667, 0.5667], ["Si", 0.8335, 1.0, 0.567], ["Si", 0.6674, 0.1672, 0.5671], ["Si", 0.8336, 0.5008, 0.5674], ["Si", 0.9997, 0.8329, 0.5679], ["Si", 0.9998, 0.3333, 0.568], ["C", 0.1667, 0.5, 0.5527], ["C", 0.3333, 0.8333, 0.5527], ["C", 0.1667, 1.0, 0.5527], ["C", 0.3333, 0.3333, 0.5527], ["C", 0.5, 0.6667, 0.5527], ["C", 0.5, 0.1667, 0.5527], ["C", 0.6667, 0.5, 0.5527], ["C", 0.8333, 0.8333, 0.5527], ["C", 0.6667, 1.0, 0.5527], ["C", 0.8333, 0.3333, 0.5527], ["C", 0.0, 0.6667, 0.5527], ["C", 0.0, 0.1667, 0.5527], ["Si", 0.1667, 0.5, 0.5096], ["Si", 0.3333, 0.8333, 0.5096], ["Si", 0.1667, 1.0, 0.5096], ["Si", 0.3333, 0.3333, 0.5096], ["Si", 0.5, 0.6667, 0.5096], ["Si", 0.5, 0.1667, 0.5096], ["Si", 0.6667, 0.5, 0.5096], ["Si", 0.8333, 0.8333, 0.5096], ["Si", 0.6667, 1.0, 0.5096], ["Si", 0.8333, 0.3333, 0.5096], ["Si", 0.0, 0.6667, 0.5096], ["Si", 0.0, 0.1667, 0.5096], ["C", 0.1667, 0.6667, 0.4952], ["C", 0.3333, 0.0, 0.4952], ["C", 0.1667, 0.1667, 0.4952], ["C", 0.3333, 0.5, 0.4952], ["C", 0.5, 0.8333, 0.4952], ["C", 0.5, 0.3333, 0.4952], ["C", 0.6667, 0.6667, 0.4952], ["C", 0.8333, 0.0, 0.4952], ["C", 0.6667, 0.1667, 0.4952], ["C", 0.8333, 0.5, 0.4952], ["C", 0.0, 0.8333, 0.4952], ["C", 0.0, 0.3333, 0.4952], ["Si", 0.1667, 0.6667, 0.4522], ["Si", 0.3333, 0.0, 0.4522], ["Si", 0.1667, 0.1667, 0.4522], ["Si", 0.3333, 0.5, 0.4522], ["Si", 0.5, 0.8333, 0.4522], ["Si", 0.5, 0.3333, 0.4522], ["Si", 0.6667, 0.6667, 0.4522], ["Si", 0.8333, 0.0, 0.4522], ["Si", 0.6667, 0.1667, 0.4522], ["Si", 0.8333, 0.5, 0.4522], ["Si", 0.0, 0.8333, 0.4522], ["Si", 0.0, 0.3333, 0.4522], ["C", 1.0, 0.5, 0.438], ["C", 0.1667, 0.8333, 0.438], ["C", 0.0, 0.0, 0.438], ["C", 0.1667, 0.3333, 0.438], ["C", 0.3333, 0.6667, 0.438], ["C", 0.3333, 0.1667, 0.438], ["C", 0.5, 0.5, 0.438], ["C", 0.6667, 0.8333, 0.438], ["C", 0.5, 1.0, 0.438], ["C", 0.6667, 0.3333, 0.438], ["C", 0.8333, 0.6667, 0.438], ["C", 0.8333, 0.1667, 0.438], ["Si", 1.0, 0.5, 0.3949], ["Si", 0.1667, 0.8333, 0.3949], ["Si", 0.0, 0.0, 0.3949], ["Si", 0.1667, 0.3333, 0.3949], ["Si", 0.3333, 0.6667, 0.3949], ["Si", 0.3333, 0.1667, 0.3949], ["Si", 0.5, 0.5, 0.3949], ["Si", 0.6667, 0.8333, 0.3949], ["Si", 0.5, 1.0, 0.3949], ["Si", 0.6667, 0.3333, 0.3949], ["Si", 0.8333, 0.6667, 0.3949], ["Si", 0.8333, 0.1667, 0.3949], ["C", 0.1667, 0.6667, 0.3805], ["C", 0.3333, 0.0, 0.3805], ["C", 0.1667, 0.1667, 0.3805], ["C", 0.3333, 0.5, 0.3805], ["C", 0.5, 0.8333, 0.3805], ["C", 0.5, 0.3333, 0.3805], ["C", 0.6667, 0.6667, 0.3805], ["C", 0.8333, 0.0, 0.3805], ["C", 0.6667, 0.1667, 0.3805], ["C", 0.8333, 0.5, 0.3805], ["C", 0.0, 0.8333, 0.3805], ["C", 0.0, 0.3333, 0.3805], ["H", 0.1667, 0.6667, 0.3561], ["H", 0.3333, 0.0, 0.3561], ["H", 0.1667, 0.1667, 0.3561], ["H", 0.3333, 0.5, 0.3561], ["H", 0.5, 0.8333, 0.3561], ["H", 0.5, 0.3333, 0.3561], ["H", 0.6667, 0.6667, 0.3561], ["H", 0.8333, 0.0, 0.3561], ["H", 0.6667, 0.1667, 0.3561], ["H", 0.8333, 0.5, 0.3561], ["H", 0.0, 0.8333, 0.3561], ["H", 0.0, 0.3333, 0.3561], ["Si", 0.9961, 0.4998, 0.0008], ["Si", 0.1687, 0.8326, 0.9998], ["Si", 0.0013, 0.0009, 0.9995], ["Si", 0.1676, 0.3334, 0.0003], ["Si", 0.3349, 0.6665, 0.0], ["Si", 0.3331, 0.1664, 0.9992], ["Si", 0.4986, 0.498, 0.0002], ["Si", 0.6671, 0.8337, 0.9997], ["Si", 0.4997, 0.0019, 0.9986], ["Si", 0.6678, 0.3364, 0.9994], ["Si", 0.8383, 0.6716, 0.0002], ["Si", 0.8331, 0.1674, 0.0003], ["C", 0.1669, 0.6658, 0.014], ["C", 0.3332, 0.0006, 0.0137], ["C", 0.1675, 0.1672, 0.0139], ["C", 0.3338, 0.4999, 0.0143], ["C", 0.5006, 0.8352, 0.0135], ["C", 0.4992, 0.3323, 0.0137], ["C", 0.6672, 0.6659, 0.0136], ["C", 0.834, 0.0001, 0.0138], ["C", 0.6664, 0.1681, 0.0135], ["C", 0.8325, 0.5022, 0.0147], ["C", 0.0035, 0.836, 0.0143], ["C", 0.0012, 0.3348, 0.0142], ["Si", 0.1666, 0.6665, 0.0572], ["Si", 0.3331, 0.0002, 0.057], ["Si", 0.1668, 0.1665, 0.0571], ["Si", 0.3332, 0.4999, 0.0573], ["Si", 0.5001, 0.834, 0.0569], ["Si", 0.4997, 0.3329, 0.057], ["Si", 0.6667, 0.6661, 0.057], ["Si", 0.8334, 0.9998, 0.057], ["Si", 0.6663, 0.1667, 0.0568], ["Si", 0.8329, 0.5003, 0.0574], ["Si", 0.0008, 0.8339, 0.0573], ["Si", 0.0004, 0.3337, 0.0573], ["C", 0.1667, 0.5, 0.0716], ["C", 0.3333, 0.8333, 0.0716], ["C", 0.1667, 1.0, 0.0716], ["C", 0.3333, 0.3333, 0.0716], ["C", 0.5, 0.6667, 0.0716], ["C", 0.5, 0.1667, 0.0716], ["C", 0.6667, 0.5, 0.0716], ["C", 0.8333, 0.8333, 0.0716], ["C", 0.6667, 1.0, 0.0716], ["C", 0.8333, 0.3333, 0.0716], ["C", 0.0, 0.6667, 0.0716], ["C", 0.0, 0.1667, 0.0716], ["Si", 0.1667, 0.5, 0.1147], ["Si", 0.3333, 0.8333, 0.1147], ["Si", 0.1667, 1.0, 0.1147], ["Si", 0.3333, 0.3333, 0.1147], ["Si", 0.5, 0.6667, 0.1147], ["Si", 0.5, 0.1667, 0.1147], ["Si", 0.6667, 0.5, 0.1147], ["Si", 0.8333, 0.8333, 0.1147], ["Si", 0.6667, 1.0, 0.1147], ["Si", 0.8333, 0.3333, 0.1147], ["Si", 0.0, 0.6667, 0.1147], ["Si", 0.0, 0.1667, 0.1147], ["C", 0.1667, 0.6667, 0.1291], ["C", 0.3333, 0.0, 0.1291], ["C", 0.1667, 0.1667, 0.1291], ["C", 0.3333, 0.5, 0.1291], ["C", 0.5, 0.8333, 0.1291], ["C", 0.5, 0.3333, 0.1291], ["C", 0.6667, 0.6667, 0.1291], ["C", 0.8333, 0.0, 0.1291], ["C", 0.6667, 0.1667, 0.1291], ["C", 0.8333, 0.5, 0.1291], ["C", 0.0, 0.8333, 0.1291], ["C", 0.0, 0.3333, 0.1291], ["Si", 0.1667, 0.6667, 0.1721], ["Si", 0.3333, 0.0, 0.1721], ["Si", 0.1667, 0.1667, 0.1721], ["Si", 0.3333, 0.5, 0.1721], ["Si", 0.5, 0.8333, 0.1721], ["Si", 0.5, 0.3333, 0.1721], ["Si", 0.6667, 0.6667, 0.1721], ["Si", 0.8333, 0.0, 0.1721], ["Si", 0.6667, 0.1667, 0.1721], ["Si", 0.8333, 0.5, 0.1721], ["Si", 0.0, 0.8333, 0.1721], ["Si", 0.0, 0.3333, 0.1721], ["C", 1.0, 0.5, 0.1863], ["C", 0.1667, 0.8333, 0.1863], ["C", 0.0, 0.0, 0.1863], ["C", 0.1667, 0.3333, 0.1863], ["C", 0.3333, 0.6667, 0.1863], ["C", 0.3333, 0.1667, 0.1863], ["C", 0.5, 0.5, 0.1863], ["C", 0.6667, 0.8333, 0.1863], ["C", 0.5, 1.0, 0.1863], ["C", 0.6667, 0.3333, 0.1863], ["C", 0.8333, 0.6667, 0.1863], ["C", 0.8333, 0.1667, 0.1863], ["Si", 1.0, 0.5, 0.2294], ["Si", 0.1667, 0.8333, 0.2294], ["Si", 0.0, 0.0, 0.2294], ["Si", 0.1667, 0.3333, 0.2294], ["Si", 0.3333, 0.6667, 0.2294], ["Si", 0.3333, 0.1667, 0.2294], ["Si", 0.5, 0.5, 0.2294], ["Si", 0.6667, 0.8333, 0.2294], ["Si", 0.5, 1.0, 0.2294], ["Si", 0.6667, 0.3333, 0.2294], ["Si", 0.8333, 0.6667, 0.2294], ["Si", 0.8333, 0.1667, 0.2294], ["C", 0.1667, 0.6667, 0.2438], ["C", 0.3333, 0.0, 0.2438], ["C", 0.1667, 0.1667, 0.2438], ["C", 0.3333, 0.5, 0.2438], ["C", 0.5, 0.8333, 0.2438], ["C", 0.5, 0.3333, 0.2438], ["C", 0.6667, 0.6667, 0.2438], ["C", 0.8333, 0.0, 0.2438], ["C", 0.6667, 0.1667, 0.2438], ["C", 0.8333, 0.5, 0.2438], ["C", 0.0, 0.8333, 0.2438], ["C", 0.0, 0.3333, 0.2438], ["H", 0.1667, 0.6667, 0.2682], ["H", 0.3333, 0.0, 0.2682], ["H", 0.1667, 0.1667, 0.2682], ["H", 0.3333, 0.5, 0.2682], ["H", 0.5, 0.8333, 0.2682], ["H", 0.5, 0.3333, 0.2682], ["H", 0.6667, 0.6667, 0.2682], ["H", 0.8333, 0.0, 0.2682], ["H", 0.6667, 0.1667, 0.2682], ["H", 0.8333, 0.5, 0.2682], ["H", 0.0, 0.8333, 0.2682], ["H", 0.0, 0.3333, 0.2682], ["O", 0.4743, 0.5633, 0.8421], ["O", 0.9698, 0.6688, 0.8501], ["O", 0.8201, 0.1378, 0.6631], ["O", 0.3858, 0.5201, 0.9082], ["O", 0.5327, 0.0341, 0.7189], ["O", 0.6758, 0.468, 0.8433], ["O", 0.3346, 0.1702, 0.9608], ["O", 0.427, 0.5272, 0.7119], ["O", 0.804, 0.0759, 0.721], ["O", 0.2947, 0.7493, 0.9007], ["O", 0.696, 0.5984, 0.9141], ["Hf", 0.594, 0.2949, 0.7532], ["O", 0.6922, 0.5548, 0.7175], ["O", 0.1402, 0.2105, 0.9074], ["O", 0.3352, 0.1721, 0.6612], ["Hf", 0.6341, 0.9861, 0.7574], ["Hf", 0.3328, 0.332, 0.9298], ["O", 0.8098, 0.7463, 0.8101], ["Hf", 0.5731, 0.6709, 0.9315], ["O", 0.8516, 0.1196, 0.8994], ["O", 0.2131, 0.9501, 0.9058], ["Hf", 0.8559, 0.5795, 0.8094], ["O", 0.9216, 0.4321, 0.8124], ["O", 0.7568, 0.341, 0.7242], ["Hf", 0.3385, 0.3383, 0.691], ["Hf", 0.3953, 0.661, 0.8686], ["O", 0.9844, 0.5036, 0.9632], ["Hf", 0.597, 0.2734, 0.8688], ["O", 0.4324, 0.2265, 0.8394], ["Hf", 0.2677, 0.0827, 0.8114], ["Hf", 0.4033, 0.6379, 0.7487], ["O", 0.9356, 0.8959, 0.8963], ["Hf", 0.81, 0.4881, 0.6938], ["O", 0.7603, 0.9922, 0.7903], ["O", 0.6754, 0.3406, 0.6618], ["Hf", 0.9891, 0.2479, 0.9317], ["O", 0.0085, 0.9991, 0.9621], ["Hf", 0.6541, 0.992, 0.8714], ["Hf", 0.8049, 0.5036, 0.9323], ["O", 0.4423, 0.245, 0.7146], ["Hf", 0.4892, 0.4235, 0.8142], ["O", 0.9981, 0.5201, 0.6635], ["O", 0.4842, 0.4899, 0.9622], ["Ca", 0.9734, 0.4313, 0.8653], ["O", 0.4975, 0.4962, 0.6606], ["Hf", 0.8485, 0.2239, 0.8082], ["Hf", 0.9135, 0.9535, 0.8065], ["Hf", 0.1707, 0.688, 0.6889], ["O", 0.0793, 0.0249, 0.838], ["O", 0.8428, 0.1764, 0.9636], ["Hf", 0.6497, 0.9867, 0.6884], ["O", 0.5376, 0.075, 0.8941], ["O", 0.2009, 0.6247, 0.8505], ["O", 0.8043, 0.9504, 0.8489], ["O", 0.502, 0.008, 0.6607], ["O", 0.9931, 0.6593, 0.7133], ["O", 0.4887, 0.0073, 0.9616], ["Hf", 0.9969, 0.0889, 0.8722], ["O", 0.1763, 0.3211, 0.6633], ["O", 0.0178, 0.6994, 0.7789], ["O", 0.0883, 0.9956, 0.7782], ["O", 0.98, 0.2344, 0.8438], ["O", 0.0005, 0.0124, 0.6623], ["Hf", 0.6272, 0.66, 0.6925], ["O", 0.4566, 0.8158, 0.7734], ["Hf", 0.3831, 0.0548, 0.6937], ["O", 0.798, 0.6553, 0.6628], ["O", 0.2753, 0.6761, 0.7224], ["O", 0.0715, 0.4425, 0.913], ["O", 0.171, 0.8246, 0.9617], ["Ca", 0.2195, 0.6955, 0.7999], ["O", 0.9988, 0.2188, 0.7815], ["O", 0.7746, 0.3852, 0.8958], ["O", 0.3306, 0.6586, 0.9626], ["Hf", 0.0462, 0.8315, 0.7432], ["Hf", 0.1689, 0.6374, 0.9353], ["O", 0.4894, 0.8478, 0.8474], ["O", 0.2043, 0.8616, 0.6622], ["O", 0.6979, 0.1777, 0.8454], ["O", 0.1708, 0.3267, 0.9622], ["O", 0.2307, 0.918, 0.7209], ["Hf", 0.0204, 0.8612, 0.9323], ["O", 0.6718, 0.1743, 0.7757], ["O", 0.8589, 0.6863, 0.9626], ["O", 0.2649, 0.2808, 0.8097], ["Hf", 0.9823, 0.0925, 0.7016], ["O", 0.4542, 0.2626, 0.907], ["O", 0.6676, 0.4497, 0.7846], ["Hf", 0.2013, 0.3201, 0.7703], ["O", 0.674, 0.3542, 0.9623], ["O", 0.3178, 0.6678, 0.6614], ["Ca", 0.7537, 0.7076, 0.8652], ["O", 0.5921, 0.7929, 0.8951], ["O", 0.9382, 0.9129, 0.7218], ["Hf", 0.1652, 0.7892, 0.8683], ["O", 0.6582, 0.8303, 0.661], ["O", 0.0079, 0.6706, 0.9136], ["O", 0.5985, 0.8082, 0.7201], ["O", 0.6635, 0.8212, 0.9628], ["O", 0.4367, 0.4848, 0.7727], ["O", 0.2129, 0.5105, 0.7708], ["Hf", 0.4057, 0.0644, 0.9275], ["O", 0.407, 0.1758, 0.7767], ["O", 0.1689, 0.2393, 0.723], ["O", 0.2532, 0.9016, 0.8306]]}, "definitions": "The barrier for holes is the channel's valence edge less the insulator's, and that for electrons is the insulator's conduction edge less the channel's. By our own rule, the glass's valence edge passes over one filled level for every 20 anions, which in oxides usually puts it 0.2 to 0.7 eV under the highest, and with nitrogen can put it further. Its conduction edge passes over up to as many empty levels that are spread over fewer than ten atoms.", "run_times": ["r²SCAN and HSE06 on the channel's crystal (8 atoms): 8 s on 16 vCPUs (Intel Xeon).", "melt, quench and vibrations of the glass with PET-MAD, 6 runs (99 atoms): 1,165 to 2,119 s each on 4 vCPUs (AMD EPYC, Intel Xeon).", "r²SCAN relaxation of the glass in the DFT code, 6 runs (99 atoms): 106 to 568 s each on 16 vCPUs (AMD EPYC, Intel Xeon).", "levels of the glass in the DFT code, once with HSE06 and twice with dielectric-dependent PBE0, 6 runs (99 atoms): 459 to 1,024 s each on 16 vCPUs (AMD EPYC, Intel Xeon).", "melt and quench of the insulator on the channel with PET-MAD, 10 runs (273 atoms): 563 to 1,640 s each on 16 vCPUs (AMD EPYC, Intel Xeon).", "r²SCAN relaxation of the stack in the DFT code, 10 runs (369 atoms): 246 to 694 s each on 16 vCPUs (AMD EPYC, Intel Xeon)."]}